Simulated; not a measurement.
{"formula": "Ag5IO6", "space_group": "R-3c", "property": "an insulator's band gap by Slater's half-occupation idea, a semilocal stand-in for GW", "method": {"name": "the DFT-1/2 method, starting from the crystal as relaxed in r²SCAN", "program": "VASP 6.6.1; Quantum ESPRESSO 7.5 for the free atoms' tabulated potentials", "run_in": "PBEsol-1/2", "in_general": "Ferreira, Marques and Teles's method (2008) adds to PBEsol the change in an atom's potential on losing half an electron, cut off to give the widest gap. It is self-consistent, without spin–orbit coupling. Against Tran and Blaha's measured gaps (2017), ours average 0.3 eV too wide for 32 semiconductors (at worst 1.0), and too narrow for five wide-gap oxides (0.5), seven wide-gap halides (1.0), and copper(I) oxide and halides (0.9). Quantum ESPRESSO's atomic code gives that change in the potential, and VASP the levels. Our own scripts trim the change, add it to the PAW data, choose the shells and radii, and find the band edges.", "caveats": ["Its base functional and its rule for d shells were kept here partly because the alternatives overshot measured gaps further, and this crystal may have been among those compared."]}, "notes": ["In plain PBEsol, the valence top's projection on the atoms' orbitals is 49% Ag d and 49% O p. Half an electron was taken from each of Ag 4d and O 2p."], "values": {"band_gap_in_PBEsol-1/2_in_eV": 0.97, "excess_of_the_least_direct_gap_over_the_band_gap_in_PBEsol-1/2_in_eV": 0.07}, "structure": {"cell": {"a": 5.9, "c": 32.557}, "sites": [["Ag", "12c", 0, 0, 0.1486], ["Ag", "18e", 0.2962, 0, 0.25], ["I", "6b", 0, 0, 0], ["O", "36f", 0.051, 0.2873, 0.4666]], "relaxed_in": "r²SCAN", "starting_structure": "a measured one from the Crystallography Open Database"}, "notes_on_the_results": {"notes": ["Band gap in PBEsol-1/2, by VASP, on the structure that r²SCAN gave: 0.97 eV, indirect, from a point near k = (0, 0.39, 0.25) to Γ. The least direct gap is 1.04 eV, at Γ. Here k is in the reciprocal axes of the conventional cell.", "The radii were scanned on a coarser k-mesh, where plain PBEsol gives no gap. Each shell was scanned with the other kept shells corrected. With Ag 4d's potential cut off at 1.10, 1.29 and 1.51 Å, the gap is 0.91, 0.97 and 0.88 eV, against 0.32 without it, so 1.27 Å was taken, at the peak of a curve through those. With O 2p's potential cut off at 1.14, 1.33 and 1.56 Å, the gap is 0.87, 0.97 and 0.85 eV, against 0.05 without it, so 1.32 Å was taken, at the peak of a curve through those.", "With the correction, the projection is 55% Ag d and 44% O p at the valence top, and 28% O p, 26% Ag d, 16% O s, 15% I s and 15% Ag s at the conduction bottom.", "Band gap in r²SCAN itself, by our DFT code in the ground state: 0.31 eV, indirect, from the zone-boundary point k = (0, 0.5, 1) to Γ."]}, "run_times": {"this_calculation": ["VASP, PBEsol-1/2 ground state and band-edge search, with the coarser runs that choose the correction (24 atoms, 64 k-points): 19 min on 16 vCPUs (AMD EPYC)."]}}